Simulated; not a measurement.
{"series": "Li on Si's site in different crystals, at a charge of −3, as a scatterer of heat", "what_changes": "the host, in order of its own conductivity", "about": "These values are gathered from the members' own records, and the series may have further members that aren't given here. A pair of members is compared in the methods that have both. The methods disagree on it if two put it in opposite orders, each by more than any stated margin, and it's otherwise too close to tell if one is within that margin. Signs are counted likewise. A percentage is null where the mean size is within the margin. Agreement between methods doesn't show that they're right.", "quantities": [{"quantity": "the thermal resistivity that 1e20 defects per cm³ add at 300 K, in m K/kW", "methods_and_checks": ["Each value is from VASP's force constants in that method, our T-matrix for one defect, and phono3py's Boltzmann equation, with our own sum over the three lowest branches. HSE06 and PBEsol take part of their force constants from r²SCAN, so the three aren't independent. Scattering by free carriers is left out, and for dopants that give them the measured added resistivity is typically four times r²SCAN's. For other impurities r²SCAN's is typically off by a factor of 1.6, either way. Both missed our pass mark of 1.5. Defects nearly always lower the conductivity, so the tally of signs says little here."], "members": [{"member": "β-Si3N4", "note": "Our conductivity of pure β-Si3N4 is 1.5 to 2 times the measured one.", "r²SCAN": 4.35, "HSE06": 4.43, "PBEsol": 5.58}, {"member": "4H-SiC", "note": "It's at 2a (0, 0, 0).", "r²SCAN": 1.35, "HSE06": 1.36, "PBEsol": 1.5}], "agreement": {"all methods": {"on_each_member's_sign": {"agree": 2, "disagree": 0}, "on_each_pair's_order": {"agree": 1, "disagree": 0}}, "HSE06 against r²SCAN": {"on_each_member's_sign": {"agree": 2, "disagree": 0}, "on_each_pair's_order": {"agree": 1, "disagree": 0}, "mean_difference": 0.045, "mean_absolute_difference_as_percent_of_the_mean_size": 1.6, "mean_absolute_difference_in_changes_between_members_as_percent_of_their_mean_size": 2.3}, "PBEsol against r²SCAN": {"on_each_member's_sign": {"agree": 2, "disagree": 0}, "on_each_pair's_order": {"agree": 1, "disagree": 0}, "mean_difference": 0.69, "mean_absolute_difference_as_percent_of_the_mean_size": 24.2, "mean_absolute_difference_in_changes_between_members_as_percent_of_their_mean_size": 36.0}}}, {"quantity": "the fall in the conductivity, as a mean over directions, at 300 K with 1e20 defects per cm³, in per cent", "methods_and_checks": ["Each value is from VASP's force constants in that method, our T-matrix for one defect, and phono3py's Boltzmann equation, with our own sum over the three lowest branches. HSE06 and PBEsol take part of their force constants from r²SCAN, so the three aren't independent. Scattering by free carriers is left out, and for dopants that give them the measured added resistivity is typically four times r²SCAN's. For other impurities r²SCAN's is typically off by a factor of 1.6, either way. Both missed our pass mark of 1.5. Defects nearly always lower the conductivity, so the tally of signs says little here."], "members": [{"member": "β-Si3N4", "note": "Our conductivity of pure β-Si3N4 is 1.5 to 2 times the measured one.", "r²SCAN": 47.5, "HSE06": 47.8, "PBEsol": 47.9}, {"member": "4H-SiC", "note": "It's at 2a (0, 0, 0).", "r²SCAN": 35.8, "HSE06": 38.2, "PBEsol": 38.3}], "agreement": {"margin": 1.0, "all methods": {"on_each_member's_sign": {"agree": 2, "disagree": 0}, "on_each_pair's_order": {"agree": 1, "disagree": 0}}, "HSE06 against r²SCAN": {"on_each_member's_sign": {"agree": 2, "disagree": 0}, "on_each_pair's_order": {"agree": 1, "disagree": 0}, "mean_difference": 1.35, "mean_absolute_difference_as_percent_of_the_mean_size": 3.2, "mean_absolute_difference_in_changes_between_members_as_percent_of_their_mean_size": 17.9}, "PBEsol against r²SCAN": {"on_each_member's_sign": {"agree": 2, "disagree": 0}, "on_each_pair's_order": {"agree": 1, "disagree": 0}, "mean_difference": 1.45, "mean_absolute_difference_as_percent_of_the_mean_size": 3.5, "mean_absolute_difference_in_changes_between_members_as_percent_of_their_mean_size": 17.9}}}, {"quantity": "the guest's mean stiffness against being moved alone, as a change in per cent from that of the atom that it replaces", "methods_and_checks": ["Each value is from VASP's force constants in that method, our T-matrix for one defect, and phono3py's Boltzmann equation, with our own sum over the three lowest branches. HSE06 and PBEsol take part of their force constants from r²SCAN, so the three aren't independent. Scattering by free carriers is left out, and for dopants that give them the measured added resistivity is typically four times r²SCAN's. For other impurities r²SCAN's is typically off by a factor of 1.6, either way. Both missed our pass mark of 1.5."], "members": [{"member": "β-Si3N4", "note": "Our conductivity of pure β-Si3N4 is 1.5 to 2 times the measured one.", "r²SCAN": -76.0, "HSE06": -77.0, "PBEsol": -76.0}, {"member": "4H-SiC", "note": "It's at 2a (0, 0, 0).", "r²SCAN": -73.0, "HSE06": -73.0, "PBEsol": -73.0}], "agreement": {"margin": 2.0, "all methods": {"on_each_member's_sign": {"agree": 2, "disagree": 0}, "on_each_pair's_order": {"agree": 1, "disagree": 0}}, "HSE06 against r²SCAN": {"on_each_member's_sign": {"agree": 2, "disagree": 0}, "on_each_pair's_order": {"agree": 1, "disagree": 0}, "mean_difference": -0.5, "mean_absolute_difference_as_percent_of_the_mean_size": 0.7, "mean_absolute_difference_in_changes_between_members_as_percent_of_their_mean_size": 33.3}, "PBEsol against r²SCAN": {"on_each_member's_sign": {"agree": 2, "disagree": 0}, "on_each_pair's_order": {"agree": 1, "disagree": 0}, "mean_difference": 0.0, "mean_absolute_difference_as_percent_of_the_mean_size": 0.0, "mean_absolute_difference_in_changes_between_members_as_percent_of_their_mean_size": 0.0}}}]}